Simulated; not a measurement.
{"formula": "Sc6NiIr5", "space_group": "Cmmm", "property": "Bader charges", "method": {"name": "r²SCAN, with Bader's analysis of the density", "program": "our DFT code", "known_error": "In our tests on over 100 crystals, our DFT code's and VASP's mean charges of an element differed by 0.01 e in the median, and by about 0.3 e at most, in perchlorates, where our DFT code's match a calculation with all the electrons."}, "notes": ["Sites are numbered by element in the order of the structure's list, and are given only where an element's atoms differ by 0.05 e or more.", "A Bader charge is not an oxidation state: in a salt it's usually smaller, and in an alloy it also counts how the atoms share the space.", "Our own script averages the atoms' charges, and gives any maximum of the density on a bond between two like atoms of a non-metal or metalloid to those atoms.", "Electrons between the atoms, as in an electride, count as an atom's unless the density has a maximum there.", "The values leave out spin–orbit coupling."], "caution": "The crystal's structure or ground state is in some doubt; see the notes after the results.", "values": {"mean_charges_e": {"Sc": 1.61, "Ni": -0.91, "Ir": -1.75}, "charges_of_unlike_sites_e": {"Ir1": -1.82, "Ir2": -1.86, "Ir3": -1.61}, "mean_basin_volumes_Å3": {"Sc": 9.6, "Ni": 17.6, "Ir": 24.4}}, "structure": {"cell": {"a": 4.541, "b": 13.624, "c": 6.379}, "sites": [["Sc", "4k", 0, 0, 0.2471], ["Sc", "8n", 0, 0.3343, 0.248], ["Ni", "2b", 0.5, 0, 0], ["Ir", "2c", 0.5, 0, 0.5], ["Ir", "4i", 0, 0.1658, 0], ["Ir", "4j", 0, 0.1669, 0.5]], "relaxed_in": "r²SCAN", "starting_structure": "a calculated one from the Alexandria database"}, "ground_state": {"method": "r²SCAN", "program": "our DFT code", "energy_above_hull_meV_per_atom": 4, "magnetic_order": "antiferromagnetic", "kind_of_order_is_decided_in_this_method": false}, "notes_on_the_results": {"notes": ["The remaining notes are on the crystal's structure and ground state.", "The magnetic order is undecided, since the lowest states are too close to rank with confidence. Only some starts reach its moments, and DFT often gives such a metal moments that the real one lacks, so this one's may not be real."]}, "run_times": {"this_property": ["Our DFT code, r²SCAN single point with Bader charges (24 atoms, 216 k-points, spin-polarised): 50 s on 16 vCPUs (AMD EPYC)."]}}